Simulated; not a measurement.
{"formula": "Cs6ZnCoO5", "space_group": "Cm", "property": "band gap", "method": {"name": "HSE06, without phonons or spin–orbit coupling", "program": "dft", "known_error": "In our tests on 44 magnetic insulators of 3d metals, HSE06 missed the measured gap, mostly an edge of absorption, by 0.7 eV on average, and was usually too wide."}, "notes": ["The least direct gap is taken within one spin.", "Excitations within a partly filled d shell can absorb light far below this gap.", "Coordinates of k are in the reciprocal axes of the conventional cell.", "The remaining notes are on the crystal's structure and ground state.", "r²SCAN+U+rVV10 can choose the wrong magnetic order, or give one to a crystal that really has none."], "caution": "The crystal's structure or ground state is in some doubt; see the notes after the results.", "values": {"band_gap_eV": 2.65, "gap_type": "between opposite spins", "valence_top_at": "zone-boundary point k = (0, 1, 0.5)", "conduction_bottom_at": "Γ", "least_direct_gap_eV": 2.84, "least_direct_gap_at": "Γ", "sizes_of_the_largest_moments_within_atomic_spheres_μB": {"Co": 2.4, "O": 0.16}}, "structure": {"cell": {"a": 7.383, "b": 12.22, "c": 7.201, "beta": 95.94}, "sites": [["Cs", "2a", 0, 0, 0], ["Cs", "2a", 0.2881, 0, 0.6196], ["Cs", "4b", 0.1429, 0.2609, 0.3209], ["Cs", "4b", 0.1392, 0.2897, 0.8155], ["Zn", "2a", 0.8292, 0, 0.5087], ["Co", "2a", 0.4331, 0, 0.1362], ["O", "2a", 0.5965, 0, 0.366], ["O", "4b", 0.3472, 0.1315, 0.0449], ["O", "4b", 0.4407, 0.3677, 0.5911]], "relaxed_in": "r²SCAN+U+rVV10 (U = 2.3 eV on Co)", "starting_structure": "a calculated one from the Open Quantum Materials Database"}, "ground_state": {"method": "r²SCAN+U+rVV10", "program": "dft", "energy_above_hull_meV_per_atom": 8, "band_gap_eV": 1.93, "magnetic_order": "ferromagnetic", "kind_of_order_is_decided_in_this_method": false}, "notes_on_the_results": {"notes": ["The valence top is in the minority spin, and the conduction bottom in the other.", "The remaining notes are on the crystal's structure and ground state.", "The magnetic order is undecided, since the lowest states are too close to rank with confidence. The spins lie 7.1 Å or more apart and hardly couple, so they would be paramagnetic at all but the lowest temperatures.", "The gap depends on the order: in r²SCAN+U+rVV10 and on the same k-points, another state, with opposed spins and no net moment, has a gap that is 0.08 eV wider."]}, "run_times": {"this_property": ["HSE06 single point with band energies (13 atoms, 3×3×3 k-mesh, bands at 6 k-points, spin-polarised): 65 s on 16 vCPUs (Intel Xeon)."]}}